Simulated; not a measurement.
{"formula": "Sr2IrSi", "space_group": "Amm2", "property": "orbital make-up of the electronic states", "method": {"name": "r²SCAN, with Löwdin's projections of the states", "program": "our DFT code", "known_error": "In our tests on 61 crystals, our DFT code and VASP agreed within 0.05 eV on a centre and 1 point on a share nine times in ten, but another choice of orbitals often changes a share by 10 to 60% of itself, and typically moves a centre by 0.1 eV, or by 0.3 for an early metal's d and 0.7 for a metal's p."}, "notes": ["Our DFT code projects the states on free atoms' orbitals, made orthogonal by Löwdin's method, and our own script averages over energy, so counts and shares are approximate.", "A shell's centre is the mean energy of the middle 80% of its filled states, over all its element's atoms, and its marks are the means around their 10% and 90% points. Its count includes its share of the bonds, so a formally empty shell has one too.", "Energies are from the Fermi level, and states are counted down to −12 eV, or −17 for Si 3p. A shell may have gaps between its marks, so its centre is a mean and needn't be a level. Weight in a distant band can pull a mark far out, and the centre too.", "Densities of states are of both spins, and are converged to about 5%, except beside narrow peaks and in dips. Those at the Fermi level are averaged over about 0.1 eV, so beside a steep edge they take in its tail.", "The rest of the states lies in shells that aren't named, such as most elements' outer s, or in no orbital, as between the atoms. Most metals' empty p shells aren't projected on, so their neighbours' counts and shares take in part of that weight.", "The empty d shell of Sr is projected on for the shares, and not for the counts.", "The d shell of Sr is wide enough to take in part of the neighbours' states, so its weight at the Fermi level can be too high.", "These states are calculated without spin–orbit coupling, which would split Ir 5d."], "caution": "The crystal's structure or ground state is in some doubt; see the notes after the results.", "structure": {"cell": {"a": 4.226, "b": 4.835, "c": 10.839}, "sites": [["Sr", "2a", 0, 0, 0], ["Sr", "2b", 0.5, 0, 0.2903], ["Ir", "2a", 0, 0, 0.6906], ["Si", "2b", 0.5, 0, 0.6011]], "relaxed_in": "r²SCAN", "starting_structure": "a calculated one from the Open Quantum Materials Database"}, "values": {"filled_shells": {"Ir 5d": {"electrons_per_atom": 8.5, "centre_eV": -2.39, "lower_mark_eV": -3.9, "upper_mark_eV": -1.2}, "Si 3p": {"electrons_per_atom": 3.4, "centre_eV": -2.72, "lower_mark_eV": -4.4, "upper_mark_eV": -0.5}}, "states_at_the_fermi_level_per_eV_per_atom": 0.44, "mean_states_per_eV_per_atom_in_ranges_from_the_fermi_level": {"−1.5 to 0 eV": 0.54, "−0.3 to 0 eV": 0.52, "0 to 0.3 eV": 0.44, "0 to 1.5 eV": 0.68}, "shares_at_the_fermi_level_percent": {"Sr 4d": 35, "Si 3p": 24, "Ir 5d": 23, "the rest": 17}, "states_at_the_fermi_level_per_eV_per_atom_of_its_element": {"Sr 4d": 0.31, "Ir 5d": 0.41, "Si 3p": 0.43}}, "ground_state": {"method": "r²SCAN", "program": "our DFT code", "energy_above_hull_meV_per_atom": 57, "magnetic_order": "none"}, "notes_on_the_results": {"notes": ["Within 1.5 eV of the Fermi level the density of states, per eV and atom and averaged over about 0.1 eV, is highest (0.99) at −0.95 eV. It stays above half of that from −1.18 to −0.78 eV. Within 1.5 eV of the Fermi level it is lowest (0.25) at −0.65 eV.", "The remaining notes are on the crystal's structure and ground state.", "Another structure of this formula, one from Alexandria in space group R3m, lies 52 meV per atom below the crystal."]}, "run_times": {"this_property": ["Our DFT code, r²SCAN single point with density of states, 2 runs (4 atoms, 576 k-points, 3,600-point k-mesh for the density of states): 35 to 38 s each on 16 vCPUs (Intel Xeon).", "Of these, the runs added for the analysis of the shells (methods run: r²SCAN) used 10 vCPU-minutes.", "Of these, the runs added for the analysis of the Fermi level (methods run: r²SCAN) used 9.3 vCPU-minutes.", "A calculation may also rest on runs that weren't added for it."]}}